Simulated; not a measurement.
{"formula": "MgPd6Cu5", "space_group": "Immm", "property": "orbital make-up of the electronic states", "method": {"name": "r²SCAN, with Löwdin's projections of the states", "program": "our DFT code", "known_error": "In our tests on 61 crystals, our DFT code and VASP agreed within 0.05 eV on a centre and 1 point on a share nine times in ten, but another choice of orbitals often changes a share by 10 to 60% of itself, and typically moves a centre by 0.1 eV, or by 0.3 for an early metal's d and 0.7 for a metal's p."}, "notes": ["Our DFT code projects the states on free atoms' orbitals, made orthogonal by Löwdin's method, and our own script averages over energy, so counts and shares are approximate.", "A shell's centre is the mean energy of the middle 80% of its filled states, over all its element's atoms, and its marks are the means around their 10% and 90% points. Its count includes its share of the bonds, so a formally empty shell has one too.", "Energies are from the Fermi level, and states are counted down to −12 eV. A shell may have gaps between its marks, so its centre is a mean and needn't be a level. Weight in a distant band can pull a mark far out, and the centre too.", "Densities of states are of both spins, and are converged to about 5%, except beside narrow peaks and in dips. Those at the Fermi level are averaged over about 0.1 eV, so beside a steep edge they take in its tail."], "caution": "Some of these results are doubtful; see the notes after them.", "structure": {"cell": {"a": 4.243, "b": 6.016, "c": 12.719}, "sites": [["Mg", "2a", 0, 0, 0], ["Pd", "4h", 0, 0.2421, 0.5], ["Pd", "8l", 0, 0.254, 0.1692], ["Cu", "2d", 0.5, 0, 0.5], ["Cu", "4i", 0, 0, 0.3327], ["Cu", "4j", 0.5, 0, 0.1645]], "relaxed_in": "r²SCAN", "starting_structure": "a calculated one from the Alexandria database"}, "values": {"filled_shells": {"Pd 4d": {"electrons_per_atom": 9.5, "centre_eV": -2.59, "lower_mark_eV": -4.5, "upper_mark_eV": -0.7}, "Cu 3d": {"electrons_per_atom": 9.8, "centre_eV": -2.04, "lower_mark_eV": -3.8, "upper_mark_eV": -0.8}}, "states_at_the_fermi_level_per_eV_per_atom": 0.25, "mean_states_per_eV_per_atom_in_ranges_from_the_fermi_level": {"−1.5 to 0 eV": 2.1, "−0.3 to 0 eV": 0.33, "0 to 0.3 eV": 0.22, "0 to 1.5 eV": 0.24}, "shares_at_the_fermi_level_percent": {"Pd 4d": 32, "Cu 3d": 26, "the rest": 42}, "states_at_the_fermi_level_per_eV_per_atom_of_its_element": {"Pd 4d": 0.16, "Cu 3d": 0.16}}, "ground_state": {"method": "r²SCAN", "program": "our DFT code", "energy_above_hull_meV_per_atom": 0, "magnetic_order": "none"}, "notes_on_the_results": {"notes": ["Within 1.5 eV of the Fermi level the density of states, per eV and atom and averaged over about 0.1 eV, is highest (4.14) at −1.40 eV. It stays above half of that from −1.68 to −1.02 eV, which reaches beyond those 1.5 eV. Within 1.5 eV of the Fermi level it is lowest (0.17) at +0.80 eV.", "The rest of the states lies in shells that aren't named, such as most elements' outer s, or in no orbital, as between the atoms. At the Fermi level it is so large that the named shells are a poor description. Most metals' empty p shells aren't projected on, so their neighbours' counts and shares take in part of that weight."]}, "run_times": {"this_property": ["Our DFT code, r²SCAN single point with density of states (12 atoms, 9×9×9 k-mesh, 16×16×16 k-mesh for the density of states): 73 s on 16 vCPUs (Intel Xeon)."]}}